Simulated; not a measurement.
{"material": "amorphous Sn₇₆Zr₁₄In₁₀ oxide", "family": "amorphous oxide semiconductors", "design": {"base": "Sn", "second": "In", "second_percent": 10, "third": "Zr", "third_percent": 14, "fourth": null, "fourth_percent": 0}, "nominal_atomic_percent": {"In": 3.39, "O": 66.1, "Sn": 25.76, "Zr": 4.75}, "method": "One cell of this glass, which learned potentials quenched from the melt and DFT then relaxed. One cell's values scatter about the glass's. Springs kept the hot anions from pairing. So fast a quench leaves more disorder than a real glass has, and the composition may really crystallise or unmix. VASP then calculated the cells in r²SCAN+rVV10 at one k-point, without spin. A cell counts as relaxed if no force is over 0.15 eV/Å. A learned potential proposes how the ions follow a strain or a field, and directions in which it slides are pinned. That can leave one cell's modulus a fifth too high. The moduli are Voigt's averages, an upper bound. Neighbours are counted within 1.32 times the cation's usual distance to its three nearest anions, and their means are over the cations. The mean bond length averages each kind of bond's median. The formation energy is from the elements' crystals and molecules, whose runs had their own cutoff and k-meshes, with no correction. The electrons' responses are plain r²SCAN's. The spectrum is of independent electrons on a finer mesh, with the empty bands raised by HSE06's shift. Tauc's line is fitted where α is 30,000 to 200,000 per cm, and no gap is given where it ends well below the cells' lowest transitions. The index is at 633 nm, from ε∞ in a finite field, with that spectrum's dispersion.", "check_against_measurements": {"summary": "Against measurements on dense films and bulk glasses of oxides and oxynitrides, this method's mean error, and its root-mean-square error in a change, were: density 1% low and 5% (45 cases); Young's modulus 18% low and 21% (29 cases); index 1% high and 3% (34 cases); dielectric constant κ 3% low and 37% (76 cases); Tauc gap 13% low and 23% (31 cases, and 1 with no value). Over amorphous materials of all sorts, they were 1% high and 2% for 50 bond lengths, and 1% high and 13% for 53 coordination numbers. No formation energy or thermal conductivity was compared.", "properties": {"density": {"bar": "met", "least_change_taken_as_resolved": "12%"}, "Young's modulus": {"bar": "missed, with an error in a change of 21% (23% among films), against a bar of 11% and 64% for predicting no change", "least_change_taken_as_resolved": "26%"}, "refractive index": {"bar": "missed, with an error in a change of 4.1% among films, against a bar of 3.5% and 19% for predicting no change", "least_change_taken_as_resolved": "7%"}, "dielectric constant κ": {"bar": "missed, with an error in a change of 37% (45% among films), against a bar of 15% and 90% for predicting no change", "least_change_taken_as_resolved": "57%"}, "mean bond length": {"bar": "missed, with an error in a change of 2.7% among films, against a bar of 2% and 22% for predicting no change", "least_change_taken_as_resolved": "4%"}, "mean coordination number": {"bar": "missed, with an error in a change of 13% (15% among films), against a bar of 10% and 69% for predicting no change", "least_change_taken_as_resolved": "17%"}}}, "atoms_in_the_cell": {"In": 2, "O": 67, "Sn": 26, "Zr": 6}, "density_g_per_cm3": 6.359, "youngs_modulus_gpa": 129.762, "mean_coordination": 5.971, "mean_bond_length_angstrom": 2.09, "formation_energy_ev_per_atom": -2.057, "bulk_modulus_gpa": 108.026, "shear_modulus_gpa": 49.916, "failures": [], "structure_from_the_learned_potential": {"cubic_cell_side_angstrom": 10.889, "positions_angstrom": {"In": [[0.461, 0.034, 10.375], [4.164, 3.164, 5.371]], "O": [[9.627, 5.793, 4.257], [9.866, 0.29, 2.786], [1.875, 6.884, 10.53], [0.64, 5.907, 5.767], [8.332, 2.011, 3.633], [0.189, 8.341, 7.166], [2.285, 3.318, 7.9], [0.919, 1.23, 4.68], [0.581, 3.133, 2.346], [3.38, 1.236, 4.803], [5.907, 1.77, 5.284], [10.086, 7.312, 9.435], [0.91, 5.531, 8.399], [5.327, 3.16, 10.78], [1.801, 9.501, 9.374], [3.76, 6.987, 4.857], [5.017, 4.263, 3.78], [4.672, 9.345, 3.996], [6.981, 10.56, 3.647], [6.637, 6.654, 4.242], [8.437, 8.795, 6.76], [9.921, 3.807, 8.103], [2.345, 3.756, 10.445], [1.497, 5.581, 2.677], [10.236, 10.002, 5.185], [8.377, 2.05, 0.702], [3.913, 0.362, 2.361], [10.829, 2.114, 10.301], [3.425, 0.602, 7.59], [6.071, 1.968, 2.543], [10.272, 3.223, 5.166], [6.156, 0.186, 0.702], [7.312, 5.3, 9.478], [3.725, 1.239, 10.149], [10.824, 9.178, 0.949], [3.293, 2.741, 2.086], [1.679, 10.033, 3.154], [8.809, 6.968, 0.966], [6.317, 7.982, 2.298], [3.998, 5.461, 1.2], [1.528, 0.732, 1.017], [9.749, 10.081, 9.337], [8.731, 0.956, 6.489], [4.713, 4.97, 9.144], [7.366, 8.583, 9.794], [5.861, 9.209, 6.083], [7.294, 4.294, 5.209], [6.619, 0.046, 8.288], [8.866, 8.209, 3.759], [10.353, 4.673, 10.618], [3.508, 7.579, 2.395], [0.549, 0.502, 7.485], [8.88, 6.026, 7.056], [5.413, 7.15, 10.796], [6.491, 5.258, 1.95], [8.143, 9.659, 1.17], [4.686, 8.889, 8.395], [5.981, 6.98, 7.32], [7.515, 3.406, 7.523], [4.264, 4.928, 6.535], [4.166, 9.393, 0.101], [2.698, 9.319, 5.882], [2.194, 3.973, 5.124], [2.782, 7.019, 7.571], [5.143, 2.772, 7.615], [0.665, 7.881, 4.041], [8.753, 4.325, 2.334]], "Sn": [[4.927, 6.216, 3.174], [4.729, 1.599, 1.025], [9.89, 3.195, 1.022], [3.909, 3.044, 9.168], [6.796, 1.568, 7.096], [6.208, 9.041, 0.573], [2.227, 5.187, 6.803], [9.904, 10.14, 7.273], [0.711, 3.608, 9.215], [3.625, 10.349, 9.196], [5.102, 0.406, 3.994], [10.617, 9.345, 2.984], [2.052, 0.357, 6.187], [9.267, 5.531, 9.07], [0.49, 4.629, 4.115], [6.756, 8.932, 7.911], [8.968, 4.168, 6.288], [9.786, 1.148, 4.717], [9.234, 8.593, 10.737], [7.002, 3.553, 3.393], [2.326, 4.325, 1.446], [5.81, 5.161, 0.006], [1.172, 7.566, 8.778], [3.503, 7.482, 0.416], [2.701, 8.548, 3.97], [4.246, 7.993, 6.599]], "Zr": [[6.031, 4.968, 7.564], [6.791, 8.684, 4.321], [1.977, 1.188, 2.777], [7.855, 0.654, 1.974], [8.255, 6.369, 2.686], [10.102, 7.454, 5.551]]}}, "structure_relaxed_by_dft": {"cubic_cell_side_angstrom": 10.882, "positions_angstrom": {"In": [[0.459, 0.04, 10.354], [4.166, 3.156, 5.365]], "O": [[9.622, 5.784, 4.247], [9.867, 0.291, 2.78], [1.868, 6.885, 10.533], [0.638, 5.901, 5.77], [8.332, 2.005, 3.622], [0.185, 8.338, 7.163], [2.288, 3.305, 7.88], [0.923, 1.227, 4.681], [0.571, 3.122, 2.341], [3.377, 1.233, 4.807], [5.914, 1.753, 5.291], [10.082, 7.305, 9.428], [0.928, 5.522, 8.396], [5.334, 3.161, 10.782], [1.795, 9.493, 9.362], [3.731, 6.962, 4.876], [5.011, 4.255, 3.776], [4.655, 9.319, 3.998], [6.97, 10.548, 3.633], [6.614, 6.656, 4.261], [8.425, 8.789, 6.75], [9.917, 3.812, 8.08], [2.334, 3.753, 10.429], [1.489, 5.587, 2.673], [10.224, 10.0, 5.184], [8.38, 2.035, 0.668], [3.915, 0.363, 2.374], [10.828, 2.112, 10.28], [3.413, 0.606, 7.605], [6.079, 1.966, 2.538], [10.26, 3.221, 5.15], [6.154, 0.183, 0.705], [7.307, 5.296, 9.475], [3.744, 1.239, 10.145], [10.821, 9.172, 0.947], [3.288, 2.739, 2.092], [1.675, 10.017, 3.143], [8.815, 6.953, 0.957], [6.333, 7.978, 2.305], [3.988, 5.446, 1.189], [1.545, 0.733, 0.992], [9.739, 10.066, 9.328], [8.718, 0.95, 6.484], [4.697, 4.974, 9.141], [7.361, 8.573, 9.786], [5.85, 9.232, 6.084], [7.296, 4.307, 5.188], [6.631, 0.047, 8.296], [8.86, 8.199, 3.762], [10.344, 4.669, 10.604], [3.501, 7.558, 2.401], [0.542, 0.515, 7.491], [8.884, 6.044, 7.047], [5.414, 7.148, 10.794], [6.482, 5.263, 1.952], [8.147, 9.653, 1.166], [4.683, 8.895, 8.4], [5.971, 6.982, 7.314], [7.517, 3.421, 7.506], [4.266, 4.913, 6.536], [4.156, 9.386, 0.117], [2.688, 9.323, 5.879], [2.194, 3.973, 5.112], [2.785, 7.024, 7.567], [5.151, 2.761, 7.627], [0.666, 7.871, 4.042], [8.731, 4.312, 2.313]], "Sn": [[4.914, 6.204, 3.192], [4.728, 1.603, 1.034], [9.881, 3.19, 1.01], [3.905, 3.044, 9.167], [6.802, 1.576, 7.111], [6.209, 9.029, 0.579], [2.237, 5.191, 6.793], [9.888, 10.142, 7.268], [0.709, 3.601, 9.188], [3.617, 10.342, 9.209], [5.093, 0.387, 4.01], [10.606, 9.33, 2.977], [2.048, 0.366, 6.194], [9.259, 5.529, 9.061], [0.494, 4.627, 4.113], [6.748, 8.929, 7.909], [8.967, 4.189, 6.266], [9.787, 1.154, 4.713], [9.231, 8.585, 10.729], [7.0, 3.548, 3.389], [2.313, 4.317, 1.444], [5.796, 5.156, 0.01], [1.176, 7.56, 8.772], [3.503, 7.472, 0.422], [2.689, 8.53, 3.971], [4.238, 8.008, 6.594]], "Zr": [[6.03, 4.974, 7.561], [6.801, 8.679, 4.33], [1.968, 1.178, 2.767], [7.855, 0.657, 1.966], [8.245, 6.358, 2.677], [10.095, 7.455, 5.559]]}}, "run_times": ["melt and quench on the learned potential PET-MAD-S 1.6 (with VASP's single points, to correct its pressure), 6 runs (98 to 103 atoms): 3,513 to 6,056 s each on 16 vCPUs (AMD EPYC, Intel Xeon).", "r²SCAN+rVV10 relaxation in VASP, 6 runs (98 to 103 atoms): 573 to 987 s each on 16 vCPUs (AMD EPYC, Intel Xeon).", "r²SCAN response to a field in VASP, 4 runs (98 to 103 atoms): 1,532 to 3,013 s each on 16 vCPUs (AMD EPYC, Intel Xeon).", "r²SCAN+rVV10 force constants in VASP, 4 runs (98 to 103 atoms): 799 to 1,080 s each on 16 vCPUs (AMD EPYC, Intel Xeon).", "r²SCAN+rVV10 elastic constants in VASP, 6 runs (98 to 103 atoms): 1,224 to 2,159 s each on 16 vCPUs (AMD EPYC, Intel Xeon).", "HSE06 levels in VASP, 4 runs (98 to 103 atoms): 281 to 524 s each on 16 vCPUs (AMD EPYC).", "r²SCAN optical spectrum in VASP, 4 runs (98 to 103 atoms): 1,721 to 2,818 s each on 16 vCPUs (AMD EPYC, Intel Xeon)."]}